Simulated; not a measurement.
{"formula": "SmPd2Al3", "space_group": "P6/mmm", "property": "sound speeds, the Debye temperature, and rough estimates of the thermal conductivity", "method": {"name": "Christoffel's equation for sound, starting from the crystal as relaxed in MS2", "program": "VASP 6.6.1", "run_in": "MS2", "by_quantity": ["Debye temperature, longitudinal speed of sound, transverse speed of sound: MS2, from the elastic constants"], "in_general": "The elastic constants, from strained cells in the ground state's own method, give the speeds and the Debye temperature. Cahill's model gives the conductivity of a glass, and Slack's formula a rough one for the crystal, with no scattering calculated and the anharmonicity guessed from Poisson's ratio. In our test on 51 measured crystals, with r²SCAN's elastic constants, Slack's was typically off by a factor of 2.6, either way. The ground state's own program gives the stresses. Our own scripts fit the elastic constants to them, and apply the published formulas.", "caveats": ["Our PAW files hold the 4f electrons of Sm in the core, as those of a trivalent ion, so its 4f moments and levels are left out unless a method treats that shell by name."]}, "structure": {"cell": {"a": 5.381, "c": 4.206}, "sites": [["Sm", "1a", 0, 0, 0], ["Pd", "2c", "1/3", "2/3", 0], ["Al", "3g", 0.5, 0, 0.5]], "relaxed_in": "MS2", "starting_structure": "a measured one from the Crystallography Open Database"}, "values": {"longitudinal_sound_speed_of_a_polycrystal_in_km/s": 5.49, "shear_sound_speed_of_a_polycrystal_in_km/s": 3.07, "Debye_mean_of_the_sound_speeds_in_km/s": 3.42, "highest_sound_speed_in_any_direction_in_km/s": 6.0, "lowest_sound_speed_in_any_direction_in_km/s": 2.93, "acoustic_impedance_of_a_polycrystal_in_MRayl": 38.4, "Debye_temperature_from_the_elastic_constants_in_K": 391, "least_lattice_thermal_conductivity_at_300_K_by_Cahill's_model_in_W/(m_K)": 0.86, "lattice_thermal_conductivity_at_300_K_by_Slack's_formula_in_W/(m_K)": null}, "notes_on_the_results": {"notes": ["Sound, from the elastic constants by VASP's MS2: in a polycrystal 5.49 km/s lengthwise and 3.07 in shear, from a bulk modulus of 122 GPa, a shear modulus of 66.1 GPa and a density of 6.99 g/cm³. Its acoustic impedance is 38.4 MRayl.", "The three waves' speeds in km/s are 5.29, 3.12 and 2.93 along a; 6.00, 3.12 and 3.12 along c. Over all directions they range from 2.93 to 6.00.", "Debye temperature: 391 K, from a mean speed of 3.42 km/s, which is over the single crystal's directions and weights the slowest waves most.", "Cahill's model gives 0.86 W/(m K) at 300 K for the conductivity that its lattice would have as a glass, which is roughly the least that it could have.", "In MS2 it is a metal, whose electrons carry and scatter heat, so Slack's estimate is left out."]}, "run_times": {"this_calculation": ["The learned potential PET-OMat, finite-difference Hessian to precondition DFT's relaxation, 4 runs (6 atoms): 1 to 8 s each on 4 vCPUs (Intel Xeon), summing to 18 s.", "VASP, MS2 relaxation in a fixed cell for the elastic constants, 2 runs (6 atoms, 2,704 k-points, 1 step): 1.9 to 2.6 min each on 16 vCPUs (AMD EPYC).", "VASP, MS2 relaxation in a fixed cell for the elastic constants, 2 runs (6 atoms, 2,704 k-points, 2 steps): 13 to 17 min each on 32 vCPUs (AMD EPYC).", "Together these used 17 vCPU-hours."]}}